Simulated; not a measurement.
{"formula": "CH4N5Cl", "space_group": "Cc", "property": "Bader charges", "method": {"name": "r²SCAN+rVV10, with Bader's analysis of the density", "program": "our DFT code", "known_error": "In our tests on over 100 crystals, our DFT code's and VASP's mean charges of an element differed by 0.01 e in the median, and by about 0.3 e at most, in perchlorates, where our DFT code's match a calculation with all the electrons."}, "notes": ["Sites are numbered by element in the order of the structure's list, and are given only where an element's atoms differ by 0.05 e or more.", "A Bader charge is not an oxidation state: in a salt it's usually smaller, and in an alloy it also counts how the atoms share the space.", "Our own script averages the atoms' charges, and gives any maximum of the density on a bond between two like atoms of a non-metal or metalloid to those atoms.", "The remaining notes are on the crystal's structure and ground state.", "In a crystal of molecules, the gap in r²SCAN+rVV10 was typically 35 to 45% narrower than by G₀W₀ in our tests."], "structure": {"cell": {"a": 4.906, "b": 10.819, "c": 9.474, "beta": 95.76}, "sites": [["C", "4a", 0, 0.0547, 0], ["H", "4a", 0.1629, 0.2233, 0.0303], ["H", "4a", 0.2023, 0.4946, 0.1189], ["H", "4a", 0.2807, 0.1418, 0.8875], ["H", "4a", 0.2975, 0.3473, 0.6361], ["N", "4a", 0.1755, 0.1426, 0.9758], ["N", "4a", 0.2057, 0.086, 0.3745], ["N", "4a", 0.3139, 0.4314, 0.5893], ["N", "4a", 0.3756, 0.1256, 0.3177], ["N", "4a", 0.4979, 0.4408, 0.9331], ["Cl", "4a", 0.4713, 0.156, 0.6944]], "relaxed_in": "r²SCAN+rVV10", "starting_structure": "a measured one from the Crystallography Open Database"}, "values": {"mean_charges_e": {"C": 1.81, "H": 0.5, "N": -0.61, "Cl": -0.76}, "charges_of_unlike_sites_e": {"N1": -1.32, "N2": -0.15, "N3": -1.32, "N4": 0.2, "N5": -0.46}, "mean_basin_volumes_Å3": {"C": 4.6, "H": 2.8, "N": 14.8, "Cl": 34.5}}, "ground_state": {"method": "r²SCAN+rVV10", "program": "our DFT code", "energy_above_hull_meV_per_atom": 262, "magnetic_order": "none"}, "notes_on_the_results": {"notes": ["The remaining notes are on the crystal's structure and ground state.", "Its volume ends 6% smaller than in the measured structure from which it began. The calculation leaves out thermal and zero-point expansion."]}, "run_times": {"this_property": ["Our DFT code, r²SCAN+rVV10 single point with Bader charges (22 atoms, 160 k-points): 17 s on 16 vCPUs (Intel Xeon)."]}}